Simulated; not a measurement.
{"title": "First ligand exchange, on α-cristobalite SiO₂(101) with 4.9 single silanols per nm²: SiH(NMe₂)₃ binds at O–H and loses NMe₂ as HNMe₂", "sort": "first ligand exchange", "process": "Steps of this sort occur in a precursor's half-cycle of atomic layer deposition. These molecules and this surface are one of many combinations that were calculated for comparison, and need not be a working process.", "equation": "O–H* + SiH(NMe₂)₃ → O–SiH(NMe₂)₂* + HNMe₂", "notation": "A star marks what is bound to the surface. NMe₂ is dimethylamido.", "surface": "α-cristobalite SiO₂(101) with 4.9 single silanols per nm²", "molecules": ["SiH(NMe₂)₃, tris(dimethylamino)silane (3DMAS)", "HNMe₂, dimethylamine"], "series": [{"series": "on several surfaces: SiH(NMe₂)₃ binds at X–H and loses NMe₂ as HNMe₂", "what_changes": "the surface", "here": "α-cristobalite SiO₂(101) with 4.9 single silanols per nm²"}, {"series": "on α-cristobalite SiO₂(101) with 4.9 single silanols per nm²: SiHL₃ binds at O–H and loses L as HL", "what_changes": "the ligand L", "here": "NMe₂"}, {"series": "on α-cristobalite SiO₂(101) with 4.9 single silanols per nm²: a precursor of Si binds at O–H and loses NMe₂ as HNMe₂", "what_changes": "the rest of the precursor", "here": "SiH(NMe₂)₃"}, {"series": "on α-cristobalite SiO₂(101) with 4.9 single silanols per nm²: SiH(NMe₂)₃ binds at O–H and loses L as HL", "what_changes": "which ligand L reacts", "here": "NMe₂"}, {"series": "on α-cristobalite SiO₂(101) with 4.9 single silanols per nm²: SiH(NMe₂)₃ binds at O–H and loses NMe₂ as HNMe₂, with or without a helper, whose own adsorption counts in energies from the gas", "what_changes": "the helping molecule", "here": "none"}, {"series": "on α-cristobalite SiO₂(101) with 4.9 single silanols per nm²: SiH(NMe₂)₃ loses one NMe₂ after another, the first as it arrives from the gas", "what_changes": "the number of ligands already lost", "here": 0}], "method": {"slab": "The slab was cut from the bulk crystal, with two sheets of tetrahedra. Its lowest layers are held at the bulk's places, and their cut bonds are capped with H. Its top was annealed with the learned potential PET-MAD-S 1.6, and r²SCAN+rVV10 then chose among several forms. The cell has r²SCAN+rVV10's own lattice constants. For this record DFT relaxed all but the 40 held atoms of the slab's 112 (Si₃₂H₁₆O₆₄), in a periodic cell of 12.86 by 12.86 Å at 99° (1.63 nm²) that is 27.5 Å high.", "dft": "Plane-wave PAW DFT in our DFT code, with a cutoff of 540 eV (around which the plane waves fade out), the Γ point alone, Gaussian smearing of 0.01 eV and a dipole correction. Each gas is one molecule in a box, at the same cutoff. Structures were converged on r²SCAN+rVV10's own forces, to 0.03 eV/Å unless a doubt says otherwise, by our optimiser, in which a learned potential only chooses the next point. Each energy is then a single point with a search for lower electronic states, magnetic ones included. The values in HSE06-D3(BJ), rev-vdW-DF2, RPBE and ωB97M-V are such single points on r²SCAN+rVV10's structures, and not those methods' own minima or saddles. RPBE has no dispersion term, so can put a state that dispersion binds, as it does a large adsorbed molecule, far too high.", "search": "Paths were searched with the potential PET-MAD (PET-MAD-S 1.6, learned from r²SCAN without spin), with D3(BJ) added. From 8 choices of reacting atoms it relaxed 224 poses with the bonds half made, tried to climb from 32 of them to saddles, and drove the bonds from 20 other starts, and found 38 paths, repeats included. The choices were of these sorts: at an OH bonded to one Si, with that group's own hydrogen; at an OH bonded to one Si, whose proton is passed on by an OH bonded to one Si. A second learned potential made 180 further searches for saddles and relaxed 200 poses of the adsorbed gas. The path that is given began as the second potential's proposal. 9 of the lowest paths were then tried in DFT. The record gives one that runs downhill from the gas if there is one, and otherwise the lowest, preferring those without side reactions. Each saddle has a negative curvature in DFT, and was followed down on both sides. A lower path, or another reaction altogether, may exist. Any barrier between the gas and the path's start wasn't searched for in DFT.", "clusters": "A value “on a cluster” is the slab's in ωB97M-V, plus the named method's less ωB97M-V's on C6H23N3OSi2, which is cut from each structure around the reacting atoms, with H on its 3 cut bonds. A gas is its own cluster. Those runs are our DFT code's, all-electron and scalar-relativistic, with the functionals in x2c-TZVPPall with added diffuse functions, and with no counterpoise correction. CCSD(T) is on restricted Hartree–Fock orbitals, with a frozen core and frozen natural orbitals, in x2c-TZVPPall, and MP2 adds the step to x2c-QZVPPall with diffuse functions, without extrapolating. Whatever the cluster leaves out, such as most of a molecule's binding by dispersion, stays the hybrid's. As a test of the cut, the change from r²SCAN+rVV10 to ωB97M-V in the barrier differs by 0.03 eV between cluster and slab, or 8% of that value.", "zero_point_terms": "They are harmonic, from the vibrations of 16 atoms at and around the reacting bonds, with all the others held. Each is for r²SCAN+rVV10's own states, and needn't suit a method whose value is between others. None is given for a value whose free molecule isn't wholly among those atoms.", "warnings": "The optimiser's points go through the program's interface for dynamics, which can warn of a trajectory's energy whenever the search jumps to an unrelated structure. A real change of electronic state at a given structure shows against its single point, and is then listed as a doubt."}, "known_errors": ["This sort of step missed our check against measurements. Against 4 measured apparent activation energies, of silanes with silica's OH and of water with Al–CH₃, with zero-point terms added, r²SCAN+rVV10 was off by 0.27 eV on average (31% of their mean size), and too low in 2. On the same structures the error was 0.26 eV (30%) in HSE06-D3(BJ), 0.28 eV (33%) in rev-vdW-DF2, 0.48 eV (56%) in RPBE. Of 5 differences over 0.3 eV between those cases, r²SCAN+rVV10 had the right sign in 3, and was off by 0.45 eV (55%) on average. One reference was measured in supercritical CO₂, and one is our slope through two measured rates. No barrier of a metal precursor, or on a nitride, was checked. As a rough test of energies, one molecule's ligand exchanges in r²SCAN+rVV10 released this share of a whole cycle's measured heat, which includes the film's condensation: 72% for Al₂O₃.", "In 97 random steps of this kind, searched with one potential, a second search with twice the tries found a path more than 0.1 eV lower, or one with no barrier, in 16, where barriers averaged 0.9 eV. Three slower ones hadn't ended, and neither search can find a mechanism that wasn't among its routes.", "On our structures, mostly of non-metals, VASP's single points repeated 133 of r²SCAN+rVV10's barriers to 0.008 eV on average (1% of their mean size), and 159 reaction energies to 0.012 eV (1%). A finer k-mesh moved such values by under 0.01 eV on average (under 1%), and by 0.17 eV at most.", "Energies are electronic ones, extrapolated to no smearing, with no zero-point, thermal or entropy terms and no spin–orbit coupling. They hold for this slab and coverage, and the slab's size wasn't varied for this case."], "reacting_bonds": {"site_and_mechanism": "at an OH bonded to one Si, with that group's own hydrogen", "bonds_to_form": ["H102–N116", "Si113–O98"], "bonds_to_break": ["O98–H102"], "bonds_free_to_break_or_stay": ["Si113–N116"]}, "outcome": "One saddle was found on the path.", "values": [{"quantity": "barrier", "definition": "The energy of the saddle less that of the adsorbed complex. The path itself starts 0.10 eV above the latter, and no barrier between those two was calculated.", "eV": {"r²SCAN+rVV10": 0.43, "CCSD(T) on a cluster": 0.41, "HSE06-D3(BJ)": 0.51, "rev-vdW-DF2": 0.42, "RPBE": 0.61, "ωB97M-V": 0.37}, "agreement": "The slab's 4 methods with dispersion span 0.14 eV, or 33% of r²SCAN+rVV10's value.", "zero_point_term_to_add_eV": {"r²SCAN+rVV10": 0.09}}, {"quantity": "saddle's energy from the gas", "definition": "The energy of the saddle less that of the reactants apart. It's negative where the saddle lies below the gas's level.", "eV": {"r²SCAN+rVV10": -0.54, "CCSD(T) on a cluster": -0.57, "HSE06-D3(BJ)": -0.49, "rev-vdW-DF2": -0.44, "RPBE": 0.89, "ωB97M-V": -0.6}, "agreement": "The slab's 4 methods with dispersion agree on the sign, and span 0.16 eV, or 30% of r²SCAN+rVV10's value. RPBE, without dispersion, has the opposite sign to r²SCAN+rVV10."}, {"quantity": "reverse barrier", "definition": "The energy of the saddle less that of the path's end.", "eV": {"r²SCAN+rVV10": 0.98, "CCSD(T) on a cluster": 0.96, "HSE06-D3(BJ)": 1.04, "rev-vdW-DF2": 0.89, "RPBE": 1.02, "ωB97M-V": 0.92}, "agreement": "The slab's 4 methods with dispersion span 0.15 eV, or 15% of r²SCAN+rVV10's value.", "zero_point_term_to_add_eV": {"r²SCAN+rVV10": 0.04}}, {"quantity": "largest rise", "definition": "Each method's own largest rise from one state to a later one, between the reactants and the products, among the states that it calculated. In r²SCAN+rVV10 it's from the adsorbed complex to the saddle.", "eV": {"r²SCAN+rVV10": 0.43, "CCSD(T) on a cluster": 0.41, "HSE06-D3(BJ)": 0.51, "rev-vdW-DF2": 0.42, "RPBE": 0.89, "ωB97M-V": 0.37}, "agreement": "The slab's 4 methods with dispersion span 0.14 eV, or 33% of r²SCAN+rVV10's value.", "zero_point_term_to_add_eV": {"r²SCAN+rVV10": 0.09}}, {"quantity": "adsorption energy", "definition": "The energy of the adsorbed complex less that of the reactants apart. It's negative where the gas binds, before it reacts. Only places near the reacting sites were searched.", "eV": {"r²SCAN+rVV10": -0.97, "CCSD(T) on a cluster": -0.98, "HSE06-D3(BJ)": -1.0, "rev-vdW-DF2": -0.86, "RPBE": 0.28, "ωB97M-V": -0.97}, "agreement": "The slab's 4 methods with dispersion agree on the sign, and span 0.14 eV, or 14% of r²SCAN+rVV10's value. RPBE, without dispersion, has the opposite sign to r²SCAN+rVV10."}, {"quantity": "reaction energy", "definition": "The energy of the products apart less that of the reactants apart. It's negative where the step releases energy. The surface after was relaxed from this path's end, and may not be in its lowest form.", "eV": {"r²SCAN+rVV10": -1.17, "CCSD(T) on a cluster": -1.19, "HSE06-D3(BJ)": -1.25, "rev-vdW-DF2": -1.09, "RPBE": -0.6, "ωB97M-V": -1.16}, "agreement": "The slab's 4 methods with dispersion agree on the sign, and span 0.16 eV, or 14% of r²SCAN+rVV10's value. RPBE, without dispersion, has the same sign as r²SCAN+rVV10."}, {"quantity": "reaction energy to the lowest product found", "definition": "The same equation's energy, to the lowest product of a separate search over sites and conformers, which a learned potential proposed and DFT relaxed. No path to that product was calculated. This case's series take this value. Its route or site, before it relaxed: at an OH bonded to one Si, whose proton is passed on by an OH bonded to one Si. In it O97 is bonded to H109 and Si73; O105 is bonded to Si81 and Si113; H109 is bonded to O97; Si113 is bonded to H114, O105, N134 and N125.", "eV": {"r²SCAN+rVV10": -1.23, "HSE06-D3(BJ)": -1.25, "rev-vdW-DF2": -1.14, "RPBE": -0.63, "ωB97M-V": -1.18}, "agreement": "The slab's 4 methods with dispersion agree on the sign, and span 0.11 eV, or 9% of r²SCAN+rVV10's value. RPBE, without dispersion, has the same sign as r²SCAN+rVV10."}, {"quantity": "reaction energy before anything leaves", "definition": "The energy of the path's end less that of the reactants apart.", "eV": {"r²SCAN+rVV10": -1.52, "CCSD(T) on a cluster": -1.53, "HSE06-D3(BJ)": -1.53, "rev-vdW-DF2": -1.33, "RPBE": -0.12, "ωB97M-V": -1.52}, "agreement": "The slab's 4 methods with dispersion agree on the sign, and span 0.20 eV, or 13% of r²SCAN+rVV10's value. RPBE, without dispersion, has the same sign as r²SCAN+rVV10."}, {"quantity": "desorption energy of what leaves", "definition": "The energy of the products apart less that of the path's end. It includes the surface's relaxation afterwards, and no barrier to it was searched for.", "eV": {"r²SCAN+rVV10": 0.35, "CCSD(T) on a cluster": 0.33, "HSE06-D3(BJ)": 0.27, "rev-vdW-DF2": 0.24, "RPBE": -0.48, "ωB97M-V": 0.36}, "agreement": "The slab's 4 methods with dispersion agree on the sign, and span 0.12 eV, or 34% of r²SCAN+rVV10's value. RPBE, without dispersion, has the opposite sign to r²SCAN+rVV10.", "zero_point_term_to_add_eV": {"r²SCAN+rVV10": -0.05}}], "notes": ["Where two minima follow each other on the path, the saddle between them wasn't located. They can differ in conformation or in bonding.", "No rate is given, since the barrier or the vibrations that were calculated don't support one."], "states": {"about": "All of these are r²SCAN+rVV10's, unless a key names another method. An atom's number is its place in the cell, and a bonded neighbour is any atom within about 1.3 times the sum of the covalent radii, which at a saddle can be a mere contact. Energies count from the surface before the step, with any arriving gas far away. An imaginary wavenumber is from DFT's curvature along a direction that the optimiser's model gave, so its size is a lower limit. Stiff vibrations are the harmonic ones above 1300 cm⁻¹, of the atoms around the reacting bonds alone. A slab's gap and edges are those of the whole thin slab at its k-points, surface states and underside included, so they aren't the material's own. Where a molecule has no bound empty level, its LUMO is a state of its box. The dipole is the whole cell's, and is positive where its positive end is on top.", "in_order": [{"state": "the surface before the step", "is": "a minimum", "lengths_Å": {"O98–H102": 0.97}, "stiff_vibrations_per_cm": [3731], "bonded_neighbours_Å": {"O98": "H102 0.97, Si74 1.63", "H102": "O98 0.97"}, "bader_charges_e": {"O98": -1.46, "H102": 0.62}, "gap_eV": {"r²SCAN+rVV10": 6.72, "HSE06-D3(BJ)": 7.77}, "band_edges_from_the_vacuum_eV": {"r²SCAN+rVV10": {"highest_filled": -8.31, "lowest_empty": -1.59}, "HSE06-D3(BJ)": {"highest_filled": -9.17, "lowest_empty": -1.4}}, "dipole_e_Å": -0.08}, {"state": "the arriving gas", "is": "a molecule of SiC₆H₁₉N₃", "lengths_Å": {"Si113–N116": 1.71}, "bonded_neighbours_Å": {"Si113": "H114 1.49, N116 1.71, N134 1.72, N125 1.72", "N116": "C117 1.45, C115 1.45, Si113 1.71"}, "bader_charges_e": {"Si113": 3.12, "N116": -1.54}, "homo_lumo_gap_eV": {"r²SCAN+rVV10": 4.7, "HSE06-D3(BJ)": 5.07}}, {"state": "the adsorbed complex", "is": "a minimum off the path, the lowest that was found with the gas whole, which may lie at another site", "energy_eV": -0.97, "lengths_Å": {"Si113–N116": 1.71, "N125–H102": 1.7, "C126–H102": 2.36}, "bonded_neighbours_Å": {"H102": "O98 1.01", "Si113": "H114 1.49, N116 1.71, N134 1.71, N125 1.76", "N116": "C115 1.45, C117 1.45, Si113 1.71", "N125": "C124 1.46, C126 1.47, Si113 1.76", "C126": "H131 1.09, H132 1.10, H130 1.10, N125 1.47"}, "bader_charges_e": {"H102": 0.62, "Si113": 3.11, "N116": -1.54, "N125": -1.5, "C126": 0.36, "sum over the atoms from the gas": 0.1}, "gap_eV": {"r²SCAN+rVV10": 4.14, "HSE06-D3(BJ)": 4.96}, "dipole_e_Å": 0.39}, {"state": "the path's start", "is": "a minimum", "energy_eV": -0.87, "lengths_Å": {"H102–N116": 1.65, "Si113–O98": 3.44, "O98–H102": 1.03, "Si113–N116": 1.77}}, {"state": "the saddle", "is": "a saddle", "energy_eV": -0.54, "lengths_Å": {"H102–N116": 1.03, "Si113–O98": 2.33, "O98–H102": 2.01, "Si113–N116": 1.9}, "angles_deg": {"O98–H102–N116": 116, "Si113–N116–H102": 102, "H102–O98–Si113": 65, "N116–Si113–O98": 76}, "imaginary_wavenumber_per_cm": 96, "bonded_neighbours_Å": {"O98": "Si74 1.59", "H102": "N116 1.03", "Si113": "H114 1.46, N134 1.71, N125 1.73, N116 1.90", "N116": "H102 1.03, C115 1.48, C117 1.49, Si113 1.90"}, "bader_charges_e": {"O98": -1.6, "H102": 0.45, "Si113": 3.08, "N116": -1.31}, "gap_eV": {"r²SCAN+rVV10": 4.39, "HSE06-D3(BJ)": 5.11}, "dipole_e_Å": 0.8}, {"state": "intermediate 1", "is": "a minimum", "energy_eV": -0.79, "lengths_Å": {"H102–N116": 1.02, "Si113–O98": 1.79, "O98–H102": 2.19, "Si113–N116": 2.05}}, {"state": "the path's end", "is": "a minimum", "energy_eV": -1.52, "lengths_Å": {"H102–N116": 1.01, "Si113–O98": 1.65, "O98–H102": 2.54, "Si113–N116": 3.5}, "bonded_neighbours_Å": {"O98": "Si74 1.61, Si113 1.65", "H102": "N116 1.01", "Si113": "H114 1.48, O98 1.65, N125 1.69, N134 1.74", "N116": "H102 1.01, C115 1.45, C117 1.45"}, "bader_charges_e": {"O98": -1.69, "H102": 0.36, "Si113": 3.16, "N116": -1.05}, "gap_eV": {"r²SCAN+rVV10": 4.02, "HSE06-D3(BJ)": 4.88}, "dipole_e_Å": 0.41}, {"state": "the surface after the step", "is": "a minimum", "lengths_Å": {"Si113–O98": 1.64}, "stiff_vibrations_per_cm": [2269], "bonded_neighbours_Å": {"O98": "Si74 1.61, Si113 1.64", "Si113": "H114 1.48, O98 1.64, N125 1.70, N134 1.74"}, "bader_charges_e": {"O98": -1.69, "Si113": 3.15}, "gap_eV": {"r²SCAN+rVV10": 4.3, "HSE06-D3(BJ)": 5.11}, "band_edges_from_the_vacuum_eV": {"r²SCAN+rVV10": {"highest_filled": -5.34, "lowest_empty": -1.03}, "HSE06-D3(BJ)": {"highest_filled": -6.01, "lowest_empty": -0.91}}, "dipole_e_Å": 0.43}, {"state": "the leaving gas", "is": "a molecule of C₂H₇N", "lengths_Å": {"H102–N116": 1.01}, "bonded_neighbours_Å": {"H102": "N116 1.01", "N116": "H102 1.01, C115 1.45, C117 1.45"}, "bader_charges_e": {"H102": 0.34, "N116": -1.03}, "homo_lumo_gap_eV": {"r²SCAN+rVV10": 5.15, "HSE06-D3(BJ)": 5.61}}]}, "structures": {"about": "Positions in Å of the reacting groups and the atoms that hold them, with the vacuum along +z. The slab is periodic in its plane, so two bonded atoms may be printed a cell apart. The minima and saddles are r²SCAN+rVV10's.", "the path's start": "Si74 1.25 10.63 12.43; O98 1.53 11.30 13.88; H102 1.06 10.91 14.71; Si113 -0.93 11.62 16.27; H114 -1.40 11.93 14.90; C115 1.06 9.83 17.08; N116 0.21 10.30 15.98; C117 -0.42 9.15 15.32; H118 0.50 9.19 17.77; H119 1.48 10.66 17.64; H120 1.89 9.23 16.68; H121 -1.11 9.49 14.54; H122 -0.99 8.54 16.03; H123 0.34 8.52 14.86; C124 -3.64 11.04 16.52; N125 -2.34 11.24 17.14; C126 -2.33 10.97 18.56; H127 -3.58 11.25 15.45; H128 -4.39 11.70 16.96; H129 -3.98 10.00 16.63; H130 -3.05 11.61 19.09; H131 -1.34 11.16 18.98; H132 -2.60 9.92 18.78; C133 -0.76 13.89 17.83; N134 -0.07 12.84 17.10; C135 1.35 13.12 16.97; H136 -1.82 13.66 17.90; H137 -0.65 14.86 17.33; H138 -0.36 13.98 18.84; H139 1.85 13.07 17.95; H140 1.84 12.42 16.30; H141 1.51 14.14 16.58", "the saddle": "Si74 1.27 10.68 12.49; O98 1.47 11.27 13.95; H102 1.25 9.64 15.09; Si113 -0.11 11.47 15.65; H114 -0.84 11.74 14.41; C115 0.85 9.18 17.08; N116 0.45 9.65 15.73; C117 -0.62 8.77 15.17; H118 -0.02 9.18 17.72; H119 1.60 9.85 17.49; H120 1.25 8.17 17.00; H121 -0.80 9.04 14.13; H122 -1.53 8.92 15.75; H123 -0.30 7.73 15.24; C124 -2.83 11.49 16.24; N125 -1.46 11.47 16.72; C126 -1.40 11.45 18.17; H127 -2.85 11.54 15.15; H128 -3.37 12.37 16.63; H129 -3.38 10.60 16.54; H130 -1.91 12.32 18.60; H131 -0.37 11.47 18.51; H132 -1.89 10.56 18.58; C133 0.67 13.63 17.18; N134 1.06 12.42 16.47; C135 2.50 12.25 16.44; H136 -0.41 13.77 17.14; H137 1.15 14.51 16.73; H138 0.97 13.58 18.24; H139 2.90 12.35 17.46; H140 2.78 11.28 16.05; H141 3.00 13.01 15.82", "the path's end": "Si74 1.19 10.57 12.44; O98 1.31 11.11 13.96; H102 3.30 10.00 15.08; Si113 0.38 11.59 15.23; H114 -0.86 12.14 14.65; C115 4.31 9.41 16.76; N116 3.11 9.51 15.95; C117 2.48 8.23 15.70; H118 4.03 9.05 17.76; H119 4.76 10.39 16.87; H120 5.06 8.71 16.37; H121 1.57 8.38 15.11; H122 2.19 7.78 16.65; H123 3.12 7.51 15.17; C124 -1.20 9.51 16.04; N125 -0.11 10.41 16.35; C126 0.49 10.18 17.65; H127 -1.67 9.78 15.09; H128 -1.98 9.56 16.81; H129 -0.86 8.47 15.96; H130 -0.23 10.38 18.45; H131 1.36 10.82 17.79; H132 0.83 9.14 17.75; C133 0.55 13.60 17.03; N134 1.25 12.91 15.95; C135 2.70 12.89 16.15; H136 -0.53 13.59 16.85; H137 0.87 14.65 17.07; H138 0.74 13.14 18.01; H139 2.98 12.37 17.08; H140 3.19 12.39 15.32; H141 3.07 13.92 16.21"}, "run_times": ["search for the step's paths with the learned potential PET-MAD and D3(BJ) (141 atoms): 3,972 s on 16 vCPUs (Intel Xeon).", "first guesses at the step's saddles with the learned potential PET-MAD and D3(BJ) (141 atoms): 872 s on 16 vCPUs (Intel Xeon).", "searches for saddles and their ends with a learned potential, and not DFT, 3 runs (141 atoms): 35 to 246 s each on one shared H100.", "turning groups about their bonds, with no energies: 2 s on 4 vCPUs (AMD EPYC).", "relaxations with a learned potential, and not DFT, 2 runs (131 to 141 atoms): 46 to 68 s each on one shared H100.", "checks of the proposed structures with the learned potential PET-MAD and D3(BJ), 2 runs (141 atoms): 73 to 453 s each on 8 vCPUs (AMD EPYC).", "r²SCAN+rVV10 relaxation in our DFT code, with the learned potential PET-MAD choosing the steps, 10 runs (112 to 141 atoms): 40 to 124 s each on 16 vCPUs (AMD EPYC).", "r²SCAN+rVV10 single point in our DFT code, with a search for lower electronic states, 14 runs (112 to 141 atoms): 43 to 112 s each on 16 vCPUs (AMD EPYC).", "r²SCAN+rVV10 relaxation of a molecule in our DFT code, with the learned potential PET-MAD choosing the steps, 3 runs (10 to 29 atoms): 21 to 43 s each on 8 vCPUs (AMD EPYC).", "r²SCAN+rVV10 single point of a molecule in our DFT code, with a search for lower electronic states, 3 runs (10 to 29 atoms): 19 to 45 s each on 8 vCPUs (AMD EPYC).", "r²SCAN+rVV10 search for saddles and their ends in our DFT code, with the learned potential PET-MAD choosing the steps, 2 runs (141 atoms): 414 to 1,809 s each on 16 vCPUs (AMD EPYC, Intel Xeon).", "search for the lowest product with the learned potential PET-MAD and D3(BJ) (141 atoms): 1,031 s on 16 vCPUs (AMD EPYC).", "rev-vdW-DF2 single point in our DFT code, with a search for lower electronic states, 2 runs (112 to 131 atoms): 34 to 51 s each on 16 vCPUs (AMD EPYC).", "RPBE single point in our DFT code, with a search for lower electronic states, 2 runs (112 to 131 atoms): 29 to 39 s each on 16 vCPUs (AMD EPYC).", "HSE06-D3(BJ) single point in our DFT code, with a search for lower electronic states, 2 runs (112 to 131 atoms): 13 to 18 s each on one H200.", "ωB97M-V single point in our DFT code, with a search for lower electronic states, 2 runs (112 to 131 atoms): 24 to 29 s each on one H200.", "rev-vdW-DF2 single point of a molecule in our DFT code, with a search for lower electronic states, 2 runs (10 to 29 atoms): 15 to 37 s each on 8 vCPUs (AMD EPYC).", "RPBE single point of a molecule in our DFT code, with a search for lower electronic states, 2 runs (10 to 29 atoms): 8 to 26 s each on 8 vCPUs (AMD EPYC).", "HSE06-D3(BJ) single point of a molecule in our DFT code, with a search for lower electronic states (29 atoms): 10 s on one H200.", "ωB97M-V single point of a molecule in our DFT code, with a search for lower electronic states (29 atoms): 14 s on one H200.", "HSE06-D3(BJ) single point of a molecule in our DFT code, with a search for lower electronic states (10 atoms): 19 s on 8 vCPUs (AMD EPYC).", "ωB97M-V single point of a molecule in our DFT code, with a search for lower electronic states (10 atoms): 45 s on 8 vCPUs (AMD EPYC).", "rev-vdW-DF2 single points on 4 structures in our DFT code, with a search for lower electronic states (141 atoms): 306 s on 16 vCPUs (AMD EPYC).", "RPBE single points on 4 structures in our DFT code, with a search for lower electronic states (141 atoms): 162 s on 16 vCPUs (AMD EPYC).", "HSE06-D3(BJ) single points on 4 structures in our DFT code, with a search for lower electronic states (141 atoms): 59 s on one H200.", "ωB97M-V single points on 4 structures in our DFT code, with a search for lower electronic states (141 atoms): 100 s on one H200.", "r²SCAN+rVV10 force constants by finite differences in our DFT code, 5 runs (112 to 141 atoms): 118 to 1,085 s each on 16 vCPUs (AMD EPYC).", "r²SCAN+rVV10 force constants by finite differences in our DFT code, 2 runs (10 to 29 atoms): 179 to 836 s each on 8 vCPUs (AMD EPYC).", "single points of a molecule or a capped cluster in HSE06-D3(BJ), ωB97M-V, r²SCAN+rVV10, in a triple-zeta basis, in our DFT code, 7 runs (6 to 35 atoms): 3 to 59 s each on 8 vCPUs (AMD EPYC).", "CCSD(T) of a molecule or a capped cluster in a triple-zeta basis, with MP2 in a quadruple-zeta one, in our DFT code, 2 runs (6 to 10 atoms): 5 to 10 s each on 8 vCPUs (AMD EPYC).", "CCSD(T) of a molecule or a capped cluster in a triple-zeta basis, with MP2 in a quadruple-zeta one, in our DFT code, 4 runs (29 to 35 atoms): 173 to 367 s each on 32 vCPUs (AMD EPYC).", "CCSD(T) of a molecule or a capped cluster in a triple-zeta basis, with MP2 in a quadruple-zeta one, in our DFT code (25 atoms): 210 s on 16 vCPUs (AMD EPYC)."]}